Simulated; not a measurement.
{"formula": "PbTcO4I", "space_group": "C2/m", "property": "Bader charges", "method": {"name": "r²SCAN+rVV10, with Bader's analysis of the density", "program": "our DFT code", "known_error": "In our tests on over 100 crystals, our DFT code's and VASP's mean charges of an element differed by 0.01 e in the median, and by about 0.3 e at most, in perchlorates, where our DFT code's match a calculation with all the electrons."}, "notes": ["Sites are numbered by element in the order of the structure's list, and are given only where an element's atoms differ by 0.05 e or more.", "A Bader charge is not an oxidation state: in a salt it's usually smaller, and in an alloy it also counts how the atoms share the space.", "Our own script averages the atoms' charges, and gives any maximum of the density on a bond between two like atoms of a non-metal or metalloid to those atoms.", "The values leave out spin–orbit coupling.", "The remaining notes are on the crystal's structure and ground state.", "The gap in r²SCAN+rVV10 is typically 20 to 30% too narrow, by our tests."], "caution": "The crystal's structure or ground state is in some doubt; see the notes after the results.", "values": {"mean_charges_e": {"Pb": 1.37, "Tc": 2.61, "O": -0.88, "I": -0.46}, "charges_of_unlike_sites_e": {"O1": -0.85, "O2": -0.83, "O3": -0.92}, "mean_basin_volumes_Å3": {"Pb": 23.7, "Tc": 11.1, "O": 17.9, "I": 46.6}}, "structure": {"cell": {"a": 11.31, "b": 7.705, "c": 7.585, "beta": 107.33}, "sites": [["Pb", "4i", 0.2165, 0, 0.1386], ["Tc", "4i", 0.3651, 0, 0.7468], ["O", "4i", 0.2975, 0, 0.5131], ["O", "4i", 0.4784, 0, 0.2073], ["O", "8j", 0.1804, 0.3204, 0.1531], ["I", "4i", 0.0235, 0, 0.7499]], "relaxed_in": "r²SCAN+rVV10", "starting_structure": "a calculated one from the Alexandria database"}, "ground_state": {"method": "r²SCAN+rVV10", "program": "our DFT code", "energy_above_hull_meV_per_atom": 44, "magnetic_order": "none"}, "notes_on_the_results": {"notes": ["The basins leave out 3% of the cell, where the density is under 0.001 electrons per bohr³.", "The remaining notes are on the crystal's structure and ground state.", "The crystal's strongest bonds, judged by their lengths, formed layers before its relaxation, and now form a three-dimensional network."]}, "run_times": {"this_property": ["Our DFT code, r²SCAN+rVV10 single point with Bader charges (14 atoms, 144 k-points): 18 s on 16 vCPUs (Intel Xeon)."]}}